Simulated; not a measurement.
{"formula": "MnFe2O4", "space_group": "Fd-3m", "property": "the electronic and static permittivities, Born charges and optical vibrations at Γ", "method": {"name": "the dielectric response, starting from the crystal as relaxed in r²SCAN+U (U = 1.7 eV on Mn and 2.5 eV on Fe)", "program": "our DFT code", "run_in": "r²SCAN+U, with HSE06's ε∞", "as_run": ["Our DFT code calculated the vibrations at Γ and the Born charges in r²SCAN+U, from the forces and the Berry phases with atoms moved, for the relaxed crystal, in its magnetic order. Perturbation theory here doesn't take that functional with spin, so the electronic permittivity is HSE06's, on the same structure. In our tests HSE06's electronic permittivity was 5% below the measured one in MnO, and 7 to 25% below PBEsol+U's in four oxides."], "by_quantity": ["birefringence: HSE06, on the structure from r²SCAN+U, of the electrons alone, at long wavelengths; in size", "electronic permittivity: HSE06, on the structure from r²SCAN+U", "refractive index: HSE06, on the structure from r²SCAN+U, of the electrons alone, at long wavelengths"], "in_general": "Perturbation theory gives the electronic permittivity and, except in most magnets, the Born charges. Where it can't take the ground state's functional, another stands in. Harmonic vibrations give the ions' part. Against measurements, r²SCAN's electronic permittivity was typically 5% off (HSE06's 2%), at worst 31% high or 66% low, and the top frequency 3%. Across 120 crystals, r²SCAN's static permittivity was typically 4% off below 20, and 21% above. Our DFT code gives the electrons' response and force constants. A repeat uses VASP. Our own scripts take slopes where runs give only forces or Berry phases, impose symmetry and sum rules, find the modes, and apply Gonze and Lee's formulas.", "caveats": ["It is calculated as a normal spinel, with all the Mn on the tetrahedral sites. Real samples are partly inverted."]}, "notes": ["Our DFT code calculated the vibrations at Γ and the Born charges in r²SCAN+U, from the forces and the Berry phases with atoms moved, for the relaxed crystal, in its magnetic order. Perturbation theory here doesn't take that functional with spin, so the electronic permittivity is HSE06's, on the same structure. In our tests HSE06's electronic permittivity was 5% below the measured one in MnO, and 7 to 25% below PBEsol+U's in four oxides."], "structure": {"origin_choice": 2, "cell": {"a": 8.532}, "sites": [["Mn", "8a", 0.125, 0.125, 0.125], ["Fe", "16d", 0.5, 0.5, 0.5], ["O", "32e", 0.2613, 0.2613, 0.2613]], "relaxed_in": "r²SCAN+U (U = 1.7 eV on Mn and 2.5 eV on Fe)", "starting_structure": "a measured one from the Crystallography Open Database"}, "values": {"electronic_permittivity": "5.33 (in HSE06, on the structure from r²SCAN+U)", "static_permittivity": 16.5, "refractive_index": "2.308 (in HSE06, on the structure from r²SCAN+U)", "birefringence": "0 (in HSE06, on the structure from r²SCAN+U)", "lowest_optical_vibration_at_Γ_in_cm⁻¹": "128 (in r²SCAN+U)", "highest_vibration_at_Γ_without_the_longitudinal_shift_in_cm⁻¹": "633 (in r²SCAN+U)", "highest_vibration_at_Γ_with_the_longitudinal_shift_in_cm⁻¹": 633}, "notes_on_the_results": {"notes": ["Electronic permittivity ε∞, with the ions held: 5.33. Well below the gap and above the vibrations, the mean gives a refractive index of 2.308.", "Born charges in e, as means over directions: Mn +2.23, Fe +3.50 (principal values +2.78, +2.78 and +4.95), O −2.31.", "Static permittivity, with the ions free and the cell held: 16.5. Of the 11.2 that the ions add to the mean, 9.02 comes from the vibration at 304 cm⁻¹ (kinetic energy 50% O, 37% Fe and 13% Mn) and 1.41 from that at 356 cm⁻¹ (62% Fe, 27% O and 12% Mn). The polar vibrations' mean frequency, weighted by what each adds and taken over inverse squares, is 316 cm⁻¹.", "Optical vibrations at Γ, without the longitudinal shift, in cm⁻¹: 128 (×3), 179* (×3), 192 (×3), 213 (×2), 304* (×3), 315 (×3), 346 (×2), 349 (×3), 356* (×3), 412, 459 (×3), 464 (×2), 523* (×3), 561 (×3), 614, 633. Those marked * are infrared-active. The lowest one's kinetic energy is 92% Fe, and the highest one's 100% O. With the field that a long polar wave brings, the polar vibrations reach 618 cm⁻¹ at most, so the highest frequency is still the 633 of one that isn't polar.", "For comparison, the crystal was relaxed again and calculated wholly in PBEsol, with a U of 3.5 eV on Fe and 3.9 eV on Mn. Its volume there is 0.2% smaller. That gives a mean electronic permittivity of 6.67 and a static one of 19.4, with the lowest vibration at 118 cm⁻¹."]}, "run_times": {"this_calculation": ["Our DFT code, r²SCAN+U finite-difference Γ-point phonons with their ground state (14 atoms, 5×5×5 k-mesh, spin-polarised): 64 s on 16 vCPUs (Intel Xeon).", "Our DFT code, r²SCAN+U single point with Berry-phase polarisation, 2 runs (14 atoms, 6×6×6 k-mesh, spin-polarised): 79 s to 3.2 min each on 4 vCPUs (Intel Xeon).", "Our DFT code, r²SCAN+U single point with Berry-phase polarisation, 3 runs (14 atoms, 6×6×6 k-mesh, spin-polarised): 57 s to 1.9 min each on 16 vCPUs (AMD EPYC), summing to 4.0 min.", "Our DFT code, HSE06 single point (14 atoms, 4×4×4 k-mesh, spin-polarised): 1.7 min on 16 vCPUs (Intel Xeon).", "Our DFT code, HSE06 DFPT permittivity and Born charges with their ground state (14 atoms, 4×4×4 k-mesh, 6×6×6 k-mesh for the field's response in a reduced basis, 2×2×2 k-mesh for the exact exchange in that response, spin-polarised): 8.0 min on 32 vCPUs (Intel Xeon).", "Our DFT code, PBEsol+U single point, 2 runs (14 atoms, spin-polarised): 6 s (4×4×4 k-mesh) and 10 s (6×6×6 k-mesh) on 4 vCPUs (Intel Xeon).", "Our DFT code, PBEsol+U relaxation (14 atoms, 5×5×5 k-mesh, spin-polarised, 4 steps): 19 s on 4 vCPUs (Intel Xeon).", "Our DFT code, PBEsol+U single point with band energies, 2 runs (14 atoms, 6×6×6 k-mesh, spin-polarised): 11 s (bands at 2 k-points) and 18 s (bands at 47 k-points) on 4 vCPUs (Intel Xeon).", "Our DFT code, PBEsol+U DFPT Γ-point phonons, permittivity and Born charges with their ground state (14 atoms, 5×5×5 k-mesh, 8×8×8 k-mesh for the field's response in a reduced basis, spin-polarised): 8.3 min on 16 vCPUs (Intel Xeon).", "Together these used 8.7 vCPU-hours."]}}